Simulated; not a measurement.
{"formula": "Tl3AgNp2S6", "space_group": "C2/m", "property": "refractive index and optical absorption", "method": {"name": "r²SCAN+rVV10 by independent particles, moved to HSE06's gap, without excitons, local fields, phonons or spin–orbit coupling", "program": "dft", "known_error": "We have no test on magnets, and in our tests on 54 other crystals with direct gaps over 1.2 eV, it missed the refractive index measured below the gap by 3% on average."}, "notes": ["Spin–orbit coupling, which is left out, splits a partly filled f shell, and may change the gap and this spectrum markedly.", "The onsets share the error of HSE06's gap. We have no test on such magnets, and in our tests on four magnetic dioxides of actinides HSE06 missed the measured gap by 0.3 eV on average.", "The remaining notes are on the crystal's structure and ground state.", "A partly filled 5f shell has several states in r²SCAN, and a calculation can end in one that is up to 0.1 eV per atom above the lowest, with another gap and another ranking of the magnetic orders.", "The ground state's moments on neptunium are the spins alone, without the orbital moments that spin–orbit coupling brings. The real moments on neptunium, and their order, may be quite different, or they may vanish.", "r²SCAN puts the filled 5f levels of neptunium too high and the empty ones too low, so the real gap may be much wider than r²SCAN's.", "r²SCAN+rVV10 can choose the wrong magnetic order, or give one to a crystal that really has none."], "values": {"refractive_index_at_long_wavelengths": 2.77, "electronic_permittivity": 7.69, "refractive_index_at_589_nm": 3.17, "refractive_index_at_589_nm_by_polarisation": {"at 10° from c": 3.11, "at 7° from b": 3.19, "nearly perpendicular to the bc plane": 3.21}, "birefringence_at_long_wavelengths": 0.019, "birefringence_at_589_nm": 0.102, "abbe_number": null, "onset_of_direct_absorption_at_1_per_μm_eV": 1.96, "onset_above_band_gap_eV": 0.19, "onset_of_direct_absorption_at_10_per_μm_eV": 2.42, "direct_absorption_at_589_nm_per_μm": 4.0, "efficiency_of_an_ideal_solar_cell_0.5_μm_thick_by_direct_absorption_percent": 21.8}, "structure": {"cell": {"a": 6.846, "b": 11.968, "c": 7.778, "beta": 106.5}, "sites": [["Tl", "2a", 0, 0, 0], ["Tl", "4g", 0, 0.3423, 0], ["Ag", "2d", 0, 0.5, 0.5], ["Np", "4h", 0, 0.1672, 0.5], ["S", "4i", 0.2195, 0, 0.6931], ["S", "8j", 0.2461, 0.3217, 0.7088]], "relaxed_in": "r²SCAN+rVV10", "starting_structure": "a calculated one from the Alexandria database"}, "ground_state": {"method": "r²SCAN+rVV10", "program": "dft", "energy_above_hull_meV_per_atom": 25, "magnetic_order": "antiferromagnetic"}, "notes_on_the_results": {"notes": ["Every transition is moved up by 0.93 eV, which makes the least direct gap 1.82 eV, as in HSE06. The band gap in HSE06 is 1.76 eV, and without phonons nothing is absorbed between the two.", "The transition across r²SCAN+rVV10's least direct gap is weak: its Kane energy 2|p|²/m is 0.02 eV, as a mean over polarisations. The first transition at that point whose mean Kane energy is 1 eV or more lies 2.20 eV higher.", "The polarisations' onsets lie close together: their spread, from where one reaches 1 per μm to where all do, is 0.07 eV.", "Up to 9 eV, the mean ε₂, smoothed by 0.1 eV, has a peak of 12 at 6.0 eV.", "Light of 589 nm lies above the direct gap, so the index there is the real part of a complex one, which we haven't tested and which can change fast with the wavelength. The mean index doesn't rise from 656 nm to 486, where it is 3.10 and 3.09, so it has no Abbe number.", "Sunlight (AM1.5G) offers 20.6 mA/cm² above the band gap of 1.76 eV, of which a film 500 nm thick on a mirror, with no reflection at its front, absorbs 16.2 by direct transitions. With only the radiative loss of a perfect absorber with that gap, a film's efficiency would be 21.8%. That is as uncertain as the absorption near the edge.", "The shift exceeds the gap that it corrects, so the strength of the absorption near the edge is uncertain. Where that absorption is strong, the index is uncertain too, even at long wavelengths. In a magnet one shift for all transitions is crude, and those within an ion's own shell, which colour many such crystals, are missing. Its magnetic order, with its orbitals, has less symmetry than the given structure, and so adds to any difference between polarisations. Domains, or warmth, would average that part out. With Tl and Np, spin–orbit coupling could lower the edge by anything from almost nothing to about 1.2 eV, and no value from this spectrum is corrected for that. If p, d or f levels of Tl and Np form a band edge, spin–orbit coupling mixes them, which can brighten a weak or forbidden transition, though not one that parity forbids. r²SCAN+rVV10 misplaces the f levels of Np, so the transitions from or to them are unreliable."]}, "run_times": {"this_property": ["HSE06 single point with band energies, 2 runs (24 atoms, 18 k-points, bands at 9 k-points, spin-polarised): 14 to 41 min each on 32 vCPUs (Intel Xeon).", "PBEsol+U single point, 2 runs (24 atoms, 6 k-points, spin-polarised): 76 s to 5.1 min each on 4 vCPUs (Intel Xeon).", "PBEsol+U search for the lowest filling of the orbitals (24 atoms, 6 k-points, spin-polarised, light settings): 14 min on 4 vCPUs (Intel Xeon).", "r²SCAN+rVV10 single point with independent-particle optics, with its SCF unconverged (24 atoms, 80 k-points, 159 empty bands, spin-polarised): 9.8 min on 16 vCPUs (Intel Xeon).", "r²SCAN+rVV10 single point with independent-particle optics (24 atoms, 80 k-points, 159 empty bands, k·p interpolation between the k-points, spin-polarised): 42 min on 32 vCPUs (Intel Xeon).", "r²SCAN+rVV10 single point with independent-particle optics (24 atoms, 80 k-points, 1 k-point for the optics, 84 empty bands, spin-polarised): 26 min on 16 vCPUs (Intel Xeon).", "Together these used 63 vCPU-hours."]}}